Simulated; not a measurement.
{"formula": "RhPd3", "space_group": "Pm-3m", "property": "magnetic ground state among collinear orders", "method": {"name": "r²SCAN", "program": "dft", "known_error": "On metals with no moment on V to Ni or in an f shell in our tests, it told rightly whether a magnet has a net moment or is an antiferromagnet in 4 of 7, gave moments to 7 of 18 that have no magnetic order, and made weak magnets' moments several times too large. Its competing phases and elements may have used any of our builds. Put on one zero, their energies agreed within 0.13 meV per atom in nine of ten, but about one magnetic run in fifty ended in another state."}, "notes": ["The moments are spins alone, and a site's is that within a sphere whose radius is about 0.4 of its atom's shortest bond.", "r²SCAN can give a metal moments that are too large, or that the real one lacks, and can choose the wrong order."], "caution": "Some of these results are doubtful; see the notes after them.", "structure": {"cell": {"a": 3.894}, "sites": [["Rh", "1a", 0, 0, 0], ["Pd", "3c", 0, 0.5, 0.5]], "relaxed_in": "r²SCAN", "starting_structure": "a calculated one from the Alexandria database"}, "values": {"magnetic_order": "ferromagnetic", "kind_of_order_is_decided_in_this_method": true, "net_moment_μB_per_formula_unit": 2.5, "magnetisation_T": 0.49, "site_moments_μB": {"Rh": 1.2, "Pd": 0.46}, "spin_polarisation_at_fermi_level_percent": -51, "list_of_orders": [{"order": "parallel spins", "energy_meV_per_magnetic_atom": 0}, {"order": "spins opposed in 1/3 of the Rh–Rh pairs at 3.90 Å (0.7 μB on Rh and no moment on Pd)", "energy_meV_per_magnetic_atom": 33}, {"order": "spins opposed in 2/3 of the Rh–Rh pairs at 3.90 Å (0.6 μB on Rh and no moment on Pd)", "energy_meV_per_magnetic_atom": 39}, {"order": "no moments", "energy_meV_per_magnetic_atom": 46}]}, "ground_state": {"method": "r²SCAN", "program": "dft", "energy_above_hull_meV_per_atom": 83}, "notes_on_the_results": {"notes": ["By their coarse meshes of k-points, the list's energies can be several meV off.", "The polarisation is averaged over about 0.1 eV, and is negative since it favours the minority spin.", "Another structure of this formula, one from the Materials Project in space group I4/mmm, lies 25 meV per atom below the crystal.", "This is the lowest state found from 11 collinear starts. The list's distances and energies, per Rh, are from rougher runs with fewer k-points, on the structure relaxed from parallel spins. With the two compared states relaxed and with the full k-points, the best other state lies 29 meV per Rh higher.", "The ground state leaves out spin–orbit coupling, which is strong on Rh, and can change or remove the moments, and with them the order and any gap."]}}